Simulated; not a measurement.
{"formula": "Zn2TeSe", "space_group": "Cm", "property": "phonon spectrum", "method": {"name": "harmonic phonons by finite displacements in r²SCAN+rVV10", "program": "The DFT code for the forces and phonopy 4.13 for the dynamical matrices, with our own scripts for the force constants, their interpolation and the sums", "known_error": "In our tests of r²SCAN on insulators without moments, the highest optical frequency at Γ, without any longitudinal shift, was typically 1.3% from the measured one (91 crystals) and the entropy at 298 K 1.2% (62), with nine in ten within about 6 and 4%, but one soft polar mode was 30% too low. Those tests had phonopy's usual interpolation, and not this one, which hasn't been tested against measurement. It's least sure for the softest sound waves, which it can make too stiff or too soft, and so for the displacements, above all in layers, chains or molecules."}, "notes": ["The force constants are from frozen waves at 6 distinct wavevectors, on a superlattice that is at least 8 Å across.", "The LO–TO splitting is from Born charges and ε∞ found by perturbation theory with r²SCAN.", "The optical frequencies at Γ are without the shift of the longitudinal modes.", "On a superlattice under 10 Å across the displacements may be off by 5% or more, since it has few of the long waves on which they rest.", "The sums over the modes are given whether or not the crystal survives to each temperature, and leave out anharmonicity and thermal expansion.", "An instability between the calculated wavevectors could be missed, as could a weak one to a uniform strain.", "The Debye temperature is that of a Debye spectrum with the same mean frequency, and can lie far from the usual one, which rests on the sound waves.", "Wavevectors q are in the reciprocal axes of the conventional cell.", "The values leave out spin–orbit coupling.", "The remaining notes are on the crystal's structure and ground state.", "The gap in r²SCAN+rVV10 is typically 20 to 30% too narrow, by our tests.", "With spin–orbit coupling a gap in r²SCAN+rVV10 is usually too narrow, so it needn't be nearer the real one than the gap without."], "values": {"has_imaginary_modes": false, "highest_frequency_cm-1": 236, "optical_frequencies_at_gamma_cm-1": [46, 48, 59, 61, 79, 80, 140, 143, 159, 178, 184, 187, 187, 188, 190, 195, 197, 198, 209, 212, 215], "highest_longitudinal_frequency_at_gamma_cm-1": 236, "frequencies_at_zone_boundary_cm-1": {"q = (1, 0, 0)": [38, 39, 39, 39, 48, 49, 62, 62, 102, 103, 156, 168, 180, 185, 187, 188, 189, 191, 195, 197, 199, 212, 223, 225], "q = (1, 0, 1/2)": [42, 48, 55, 58, 61, 63, 64, 70, 110, 119, 121, 132, 182, 183, 186, 188, 194, 194, 196, 198, 209, 213, 218, 229], "q = (0, 0, 1/2)": [43, 46, 46, 50, 57, 63, 82, 84, 87, 94, 141, 151, 175, 182, 186, 187, 189, 195, 196, 196, 208, 210, 221, 232], "q = (1/2, 1/2, 1/2)": [47, 47, 58, 59, 62, 62, 79, 81, 140, 144, 157, 168, 180, 184, 187, 188, 190, 191, 193, 195, 200, 209, 212, 214], "q = (1/2, 1/2, 0)": [56, 63, 66, 72, 74, 75, 82, 84, 130, 137, 149, 153, 177, 180, 183, 186, 187, 189, 197, 201, 205, 207, 213, 220]}, "dispersion_cm-1": {"(ζ, 0, 0)": {"ζ = 0": [0, 0, 0, 46, 48, 59, 61, 79, 80, 140, 143, 159, 178, 184, 187, 188, 189, 195, 196, 197, 200, 209, 214, 235], "ζ = 1/4*": [12, 12, 28, 45, 47, 57, 62, 74, 77, 141, 147, 156, 178, 184, 187, 188, 190, 195, 195, 197, 201, 210, 214, 234], "ζ = 1/2*": [23, 23, 44, 46, 53, 54, 63, 64, 72, 137, 149, 159, 178, 184, 187, 188, 190, 195, 195, 197, 201, 211, 215, 232], "ζ = 3/4*": [32, 32, 42, 43, 50, 52, 63, 64, 81, 122, 154, 165, 179, 185, 187, 188, 190, 193, 195, 197, 200, 212, 219, 228], "ζ = 1": [38, 39, 39, 39, 48, 49, 62, 62, 102, 103, 156, 168, 180, 185, 187, 188, 189, 191, 195, 197, 199, 212, 223, 225]}, "(0, ζ, 0)": {"ζ = 0": [0, 0, 0, 46, 48, 59, 61, 79, 80, 140, 143, 159, 178, 184, 187, 188, 190, 191, 197, 198, 209, 212, 215, 228], "ζ = 1/4*": [34, 47, 57, 64, 66, 75, 80, 89, 90, 142, 147, 153, 175, 180, 182, 186, 189, 190, 198, 201, 207, 210, 216, 221], "ζ = 1/2*": [55, 60, 62, 75, 78, 79, 81, 84, 127, 142, 143, 156, 173, 183, 185, 186, 187, 188, 196, 200, 206, 208, 212, 219], "ζ = 3/4*": [49, 49, 57, 61, 65, 67, 82, 86, 112, 112, 150, 157, 177, 180, 183, 185, 188, 193, 199, 202, 204, 212, 217, 219], "ζ = 1": [38, 39, 39, 39, 48, 49, 62, 62, 102, 103, 156, 168, 180, 185, 187, 188, 189, 191, 195, 197, 199, 212, 223, 225]}, "(0, 0, ζ)": {"ζ = 0": [0, 0, 0, 46, 48, 59, 61, 79, 80, 140, 143, 159, 179, 185, 187, 188, 189, 191, 195, 197, 206, 210, 212, 234], "ζ = 1/8*": [13, 13, 24, 47, 52, 59, 62, 74, 83, 133, 147, 158, 177, 184, 187, 188, 189, 192, 195, 196, 207, 211, 213, 234], "ζ = 1/4*": [25, 26, 48, 49, 58, 63, 63, 68, 86, 121, 147, 156, 175, 184, 186, 188, 189, 194, 195, 196, 207, 211, 216, 233], "ζ = 3/8*": [36, 37, 50, 57, 58, 63, 70, 76, 87, 107, 143, 153, 174, 183, 186, 187, 189, 195, 196, 196, 208, 211, 219, 232], "ζ = 1/2": [43, 46, 46, 50, 57, 63, 82, 84, 87, 94, 141, 151, 175, 182, 186, 187, 189, 195, 196, 196, 208, 210, 221, 232]}}, "density_of_states": {"bin_width_cm-1": 20, "percent_of_modes": [0, 2, 13, 15, 5, 2, 4, 8, 4, 27, 17, 2]}, "mean_frequency_cm-1": 141, "mean_frequency_by_element_cm-1": {"Zn": 144, "Te": 121, "Se": 157}, "debye_temperature_of_the_mean_frequency_K": 271, "widest_gap_cm-1": 0, "zero_point_energy_meV_per_atom": 26.3, "vibrational_free_energy_meV_per_atom": {"50 K": 25, "100 K": 20, "200 K": -3, "298 K": -38, "600 K": -188, "1000 K": -446}, "vibrational_entropy_J_per_K_mol_atoms": {"50 K": 5.7, "100 K": 15.0, "200 K": 29.1, "298 K": 38.4, "600 K": 55.4, "1000 K": 68.1}, "isochoric_heat_capacity_J_per_K_mol_atoms": {"50 K": 9.2, "100 K": 17.5, "200 K": 22.6, "298 K": 23.8, "600 K": 24.7, "1000 K": 24.8}, "isochoric_specific_heat_at_298_K_J_per_g_K": 0.283, "mean_on_site_force_constant_N_per_m": {"Zn": 95, "Te": 136, "Se": 132}, "rms_displacement_along_one_axis_at_298_K_Å": {"Zn": 0.119, "Te": 0.103, "Se": 0.102}, "rms_displacement_along_one_axis_at_0_K_Å": {"Zn": 0.049, "Te": 0.039, "Se": 0.043}, "rms_displacement_by_axis_at_298_K_Å": {"Zn": {"a": 0.117, "b": 0.12, "c": 0.119}, "Te": {"a": 0.102, "b": 0.105, "c": 0.102}, "Se": {"a": 0.099, "b": 0.101, "c": 0.104}}}, "structure": {"cell": {"a": 13.736, "b": 4.154, "c": 7.17, "beta": 100.22}, "sites": [["Zn", "2a", 0, 0, 0], ["Zn", "2a", 0.2363, 0, 0.7482], ["Zn", "2a", 0.4827, 0, 0.4668], ["Zn", "2a", 0.7463, 0, 0.2215], ["Te", "2a", 0.4301, 0, 0.8009], ["Te", "2a", 0.6761, 0, 0.54], ["Se", "2a", 0.1819, 0, 0.0543], ["Se", "2a", 0.9276, 0, 0.2906]], "relaxed_in": "r²SCAN+rVV10", "starting_structure": "a calculated one from the Alexandria database"}, "ground_state": {"method": "r²SCAN+rVV10", "program": "dft", "energy_above_hull_meV_per_atom": 18, "magnetic_order": "none"}, "notes_on_the_results": {"notes": ["For the interpolation, each force constant, apart from the dipoles' part, which is summed by Ewald's method, is shared among its pair's periodic images, with weights that fall as the seventh power of their distance, and the shares are then adjusted to meet Born and Huang's conditions of rotational invariance and zero stress. That leaves the modes at the superlattice's own wavevectors as they were calculated.", "The zone's boundary is listed only where a wave doubles the cell. The softest mode there has 51% of its kinetic energy on Te and 39% on Zn, and moves the atoms mostly along b.", "The spectrum has no gap wider than 6 cm⁻¹.", "The dispersion's lines are in the reciprocal axes of the conventional cell, and run from Γ up to the wave that doubles the primitive cell. A point with * is interpolated, which is least sure for the lowest branches, and can make a real mode imaginary, or an imaginary one real. At ζ = 0 the longitudinal modes have their shift for that direction. On a superlattice under 10 Å across, a low mode with * can be off by half or more, as one was in our test of HfVGe."]}, "run_times": {"this_property": ["r²SCAN+rVV10 single point, 33 runs (8 atoms, 128 k-points): 24 to 49 s each on 4 vCPUs, summing to 20 min.", "r²SCAN+rVV10 single point, 98 runs (16 atoms, 64 k-points): 12 to 29 s each on 16 vCPUs (AMD EPYC), summing to 31 min.", "r²SCAN DFPT permittivity and Born charges with their ground state (8 atoms, 80 k-points, 480-point k-mesh for the density and further k-points of its own for the field's response): 91 s on 16 vCPUs (AMD EPYC).", "phonopy, phonon spectrum and thermal properties from given force constants (8 atoms): 3 s on 4 vCPUs (AMD EPYC).", "phonopy, phonon spectrum and thermal properties from given force constants (8 atoms): 16 s on 1 vCPU (Intel Xeon).", "phonopy, phonon density of states from given force constants (8 atoms): 6 s on 1 vCPU (Intel Xeon).", "phonopy, phonon dispersion from given force constants (8 atoms): 1 s on 1 vCPU (Intel Xeon).", "Together these used 10 vCPU-hours."]}}